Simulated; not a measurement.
{"formula": "BiIn3S6", "space_group": "P2_1/m", "property": "surface energy and band edges", "of": {"face": "(1 0 -1)", "termination": "S, with S at 0.36 Å and In at 0.62 Å beneath it as cut"}, "method": {"name": "r²SCAN+rVV10 on a slab, with HSE06 for the band edges that are marked so", "program": "dft", "known_error": "In our tests on ten faces, ionisation energies were on average 0.4 eV off in HSE06 and 0.8 in r²SCAN, and up to 1.1 and 1.7 too low (MgO), and seven faces' affinities 0.3 and 0.4 eV off on average, and up to 0.9 and 1.2; the surface energy is untested."}, "notes": ["The band edges are the crystal's own, and leave out the face's states in the gap.", "The cut breaks 12.7 In–S (2.62 to 2.67 Å) bonds per nm², for the two new faces together.", "The slab is bare and stoichiometric. A learned potential (PET-OMat) chose its cut and starting positions, from which r²SCAN+rVV10 relaxed it, with its middle held. A reconstruction may have been missed.", "The remaining notes are on the crystal's structure and ground state.", "Without spin–orbit coupling, the gap in r²SCAN+rVV10 of a compound of Pb, Bi or Po can be far wider than the real one, as it is in PbTe and Bi₂Te₃.", "With spin–orbit coupling a gap in r²SCAN+rVV10 is usually too narrow, so it needn't be nearer the real one than the gap without."], "caution": "Some of these results are doubtful; see the notes after them.", "structure": {"cell": {"a": 10.711, "b": 3.869, "c": 12.47, "beta": 116.81}, "sites": [["Bi", "2e", 0.1004, 0.25, 0.4104], ["In", "2e", 0.2775, 0.25, 0.7884], ["In", "2e", 0.4703, 0.25, 0.3624], ["In", "2e", 0.8807, 0.25, 0.0341], ["S", "2e", 0.0267, 0.25, 0.763], ["S", "2e", 0.1518, 0.25, 0.1072], ["S", "2e", 0.4869, 0.25, 0.7484], ["S", "2e", 0.6606, 0.25, 0.5795], ["S", "2e", 0.664, 0.25, 0.0651], ["S", "2e", 0.8494, 0.25, 0.4053]], "relaxed_in": "r²SCAN+rVV10", "starting_structure": "a calculated one from the Alexandria database", "slab": {"atoms": 60, "thickness_A": 29.2, "surface_cell": {"a": 3.87, "b": 12.24, "gamma": 90.0}}}, "values": {"surface_energy_J_per_m2": 0.59, "ionisation_energy_eV": 6.8, "electron_affinity_eV": 4.91, "ionisation_energy_hse06_eV": 7.13, "electron_affinity_hse06_eV": 4.79, "gap_at_face_eV": 1.64, "empty_surface_states_below_conduction_bottom_eV": 0.24, "tensile_surface_stress_averaged_over_directions_N_per_m": 0.1, "outer_atoms_move_out_from_slab_middle_A": {"S": 0.07}}, "ground_state": {"method": "r²SCAN+rVV10", "program": "dft", "energy_above_hull_meV_per_atom": 25, "magnetic_order": "none"}, "notes_on_the_results": {"notes": ["Relaxing forms new In–S bonds of 2.69 Å in place of severed ones.", "It moves In atoms by up to 1.2 Å, so the values are of a face that has rearranged, and may no longer end as it was cut.", "The values leave out spin–orbit coupling, which takes the crystal's gap from 1.88 to 1.56 eV, and can move both band edges.", "Another cut of this face gives 0.74 J/m²."]}, "run_times": {"this_property": ["The learned potential PET-OMat, first guess at the structure, which DFT may not use (20 atoms): 12 s on 4 vCPUs (AMD EPYC).", "The learned potential PET-OMat, screening and relaxations of candidate slabs, 3 runs (at most 128 atoms): from 96 s (1 face) to 5.6 min (12 faces) on 16 vCPUs (Intel Xeon), summing to 8.9 min.", "r²SCAN+rVV10 relaxation in a fixed cell (40 atoms, 10 k-points, cell with vacuum, 11 steps): 5 s on one H100 GPU.", "r²SCAN+rVV10 relaxation in a fixed cell, 6 runs (cell with vacuum): from 22 s (40 atoms, 5 k-points, 8 steps) to 98 s (60 atoms, 12 k-points, 8 steps) on 16 vCPUs, summing to 5.0 min.", "r²SCAN+rVV10 single point, 8 runs: from 11 s (20 atoms, 36 k-points) to 1.8 min (60 atoms, 16 k-points, cell with vacuum) on 4 vCPUs, summing to 6.5 min.", "r²SCAN+rVV10 single point, 4 runs (12 k-points, cell with vacuum): from 21 s (40 atoms) to 35 s (60 atoms) on 16 vCPUs (AMD EPYC), summing to 1.8 min.", "r²SCAN+rVV10 single point with band energies, 3 runs (60 atoms, cell with vacuum): from 68 s (12 k-points, bands at 21 k-points) to 85 s (16 k-points, bands at 15 k-points) on 16 vCPUs (AMD EPYC), summing to 3.9 min.", "r²SCAN+rVV10 single point with band energies (20 atoms, 18 k-points, bands at 1 k-point): 7 s on 4 vCPUs (AMD EPYC).", "HSE06 single point with band energies (20 atoms, 18 k-points, bands at 6 k-points): 41 s on 16 vCPUs (AMD EPYC).", "HSE06 single point, 2 runs (40 atoms, 4 k-points, cell with vacuum): 7.3 to 7.6 min each on 16 vCPUs (AMD EPYC).", "Together these used 9.8 vCPU-hours and 5 s of an H100.", "These runs were for 4 cuts of its faces together."]}}